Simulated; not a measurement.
{"property": "hyperfine couplings of a paramagnetic defect, as ESR and ENDOR would see them", "host": "zinc-blende GaP", "formula": "GaP", "defect": "Hg on a site of Ga", "symbol": "Hg_Ga", "charge": 0, "spin_S": "1/2", "method": "Every coupling is calculated by DFT, and not measured, in the plane-wave PAW program VASP 6.6.1 (a patched build), with the tensors as in Szász, Hornos, Marsman and Gali (Phys. Rev. B 88, 075202). Each is under its method's name: the screened hybrid HSE06; DD-PBE0, an unscreened hybrid with a share of 1/ε∞ = 0.107 of exact exchange (with ε∞ from r²SCAN in our DFT code); the meta-GGA r²SCAN; or the GGA PBEsol. With less exact exchange a trapped carrier tends to spread further. The cell has 216 sites, on r²SCAN's lattice from our DFT code, with one mean-value k-point, a cutoff of 400 eV and the PAW files Ga_GW, Hg and P_GW. The starting structure and the spin came from an earlier search over sites, shapes and spins, in r²SCAN and HSE06 in our DFT code. HSE06 relaxed it at that spin, aiming at forces under 0.05 eV/Å. Each method was then made self-consistent at that one structure and spin, from HSE06's orbitals. To show the one k-point's error, which is probably smaller in the hybrids, PBEsol was also run on a 2×2×2 Monkhorst–Pack mesh. It leaves out the frozen core's polarisation at Ga, Hg and P. No quadrupole coupling is given for Ga, as the field gradient there depends too much on the PAW file or on spin–orbit coupling. The calculation is scalar-relativistic, with no spin–orbit coupling, and so has no g shift and no orbital term. It has no vibrations either. Nuclear spins, moments and abundances are from EasySpin's table, after Stone (IAEA INDC(NDS)-0658 and 0650).", "lab_check": "For nuclei other than transition-metal guests' own, the method passed its check against 73 measured couplings of 45 centres: HSE06's median error in a coupling's size was 7%, with 65 within 30%. DD-PBE0's was 7%, r²SCAN's 10% and PBEsol's 19%. HSE06's median error in 16 measured quadrupole couplings' sizes was 8%, and 58 of 71 centres had the point group of their source's model. Signs weren't checked, and many of the measured values were read from abstracts or from others' tables. Another 8 measured centres have no finished calculation.", "known_error": "In tests in HSE06 on a few centres, the largest coupling of the atom with the most spin changed by up to 7% in a cell twice as large (5 centres, in SiC, AlN, Si₃N₄ and HfO₂), by up to 3% with a higher cutoff and finer grids (9 centres), and by under 1% when relaxed further (10). In the first two of those tests, weaker couplings changed by up to 11% and 6%. All of those were at the Γ point. For five more centres in smaller cells of InGaZnO₄, In₂O₃ and ZnO, three of them at a mean-value point, the higher cutoff and finer grids changed none by over 4%. In narrower gaps the spin reaches further, and the errors are larger: for Se⁺ in Si, in PBEsol, 512 sites on a mesh changed the nearest Si's coupling by about 20%, and a weaker one by over a factor of two. Each PAW file was tested on a few small radicals or free ions, against all-electron X2C in PySCF in the same functional, with the coupling's operator by our own code. Each isotope below has VASP's error in a for the worst test with s-like spin, and for the worst with pure p or d spin, whose a comes from polarisation alone, where there was such a test. Those errors are percentages of the all-electron HSE06 value, and a positive one lies on the side away from zero. With p or d spin, much of r²SCAN's and PBEsol's difference from HSE06 in a is this error in the core's treatment, so b and the atoms' spins compare the functionals more fairly. The field gradients weren't tested in that way. Quadrupole couplings of B, Zn, Ga, Ge and In may be somewhat off. Searching 47 defects again, with three times the random moves, found a state that was over 0.1 eV lower at 5 of their 154 stable charges (3%), all in oxides.", "definitions": "Couplings are for H = S·A·I, with the state's whole spin S, and include the sign of the isotope's magnetic moment. The isotropic part a is the contact term. The axial part b is half of the dipolar principal value of largest size, so an axial tensor has a + 2b along its axis and a − b across it. At g = 2, 28.0 MHz splits a line by 1 mT. Vzz is the electric field gradient's principal value of largest size, and η is |Vxx − Vyy|/|Vzz|. In the methods other than HSE06, b and Vzz are from the principal values whose axes lie nearest to HSE06's. An atom's spin is the net spin, in electrons, of all the space that is nearer to it than to any other atom, so a vacancy's is shared among its neighbours. The parts by angular momentum are those within its PAW sphere, which misses much of a diffuse orbital and can take in some of a neighbour's. Places are in Å from the defect's middle. They and the axes are in the Cartesian frame of the primitive cell below. A small v is a vacancy.", "notes": ["In HSE06 20% of the net spin lies on the half of the cell's atoms that are furthest from the defect and from its main spins, so its couplings probably depend on the cell's size.", "In PBEsol on the mesh a level is partly filled, or a filled one lies above an empty one, so there the state isn't a gapped ground state at this spin.", "In PBEsol the largest coupling of the atom with the most spin differs between the one k-point and the mesh by 23% of the larger, so the other methods' values may be rough too.", "The a of Hg is rough here, as it leaves out the core's polarisation. VASP's term for that is 14% of it in DD-PBE0, 15% of it in r²SCAN and 26% of it in PBEsol."], "structure_in_HSE06": {"in_words": "One Hg lies on a 4-fold site of Ga, with 4 P at 2.47 to 2.54 Å.", "atoms_as_element_x_y_z_spin": ["Hg 0.00 0.00 0.00 0.05", "P -1.47 1.41 -1.40 0.02", "P 1.41 -1.49 -1.40 0.06", "P 1.40 1.40 1.50 0.06", "P -1.45 -1.47 1.48 0.21"]}, "spin_on_all_atoms_by_element": {"HSE06": {"Ga": 0.07, "Hg": 0.05, "P": 0.88}, "DD-PBE0": {"Ga": 0.09, "Hg": 0.04, "P": 0.86}, "r²SCAN": {"Ga": 0.08, "Hg": 0.04, "P": 0.88}, "PBEsol": {"Ga": 0.12, "Hg": 0.04, "P": 0.84}, "PBEsol on the mesh": {"Ga": 0.12, "Hg": 0.04, "P": 0.84}}, "isotopes": {"¹⁹⁹Hg": {"I": "1/2", "γ/2π_MHz/T": 7.712, "natural_abundance_percent": 16.87, "tests_on_radicals": {"with s-like spin": {"all_electron_a_in_HSE06_MHz": 6331, "VASP's_error_percent": {"HSE06": 7, "r²SCAN": 8, "PBEsol": 13}}, "VASP's_error_in_b_in_HSE06_percent": 9}}, "³¹P": {"I": "1/2", "γ/2π_MHz/T": 17.251, "natural_abundance_percent": 100.0, "tests_on_radicals": {"with s-like spin": {"all_electron_a_in_HSE06_MHz": 1159, "VASP's_error_percent": {"HSE06": 2, "r²SCAN": -4, "PBEsol": 3}}, "with pure p spin": {"all_electron_a_in_HSE06_MHz": 131, "VASP's_error_percent": {"HSE06": 14, "r²SCAN": -21, "PBEsol": 31}}, "VASP's_error_in_b_in_HSE06_percent": -1}}, "⁶⁹Ga": {"I": "3/2", "γ/2π_MHz/T": 10.248, "Q_barn": 0.171, "natural_abundance_percent": 60.108, "tests_on_radicals": {"with s-like spin": {"all_electron_a_in_HSE06_MHz": 1783, "VASP's_error_percent": {"HSE06": 1, "r²SCAN": -4, "PBEsol": 1}}, "with pure p spin": {"all_electron_a_in_HSE06_MHz": -310, "VASP's_error_percent": {"HSE06": 6, "r²SCAN": 39, "PBEsol": 2}}, "VASP's_error_in_b_in_HSE06_percent": 3}}}, "about_the_shells": "No symmetry was imposed on the runs. The approximate point group has those of the crystal's operations that keep the nearby atoms within 0.07 Å (0.2 Å in a flexible network, if its bonds match), and the main spins and their couplings within 15%, in HSE06 or on a mesh if one was run. Spins and tensors are averaged over it, since the supercell and its k-point often have less symmetry than the defect. Where they split like nuclei by more than that, the group found is too low. A shell is the nuclei of one element that lie about as far from the defect's middle and whose principal values match within about 5% of the largest, by symmetry or by chance. Its values are their mean, and its place, neighbours and axis are those of one of them. Only the defect's own atoms, those with the most spin and the most strongly coupled are given, and none that lies nearly as close to the defect's image in the next cell. The values are for one frozen structure, whose spin can be gathered on fewer atoms than ESR finds. A real centre that hops or tunnels between like distortions shows their average, and one on another of the host's sites may differ.", "approximate_point_group": "Cs", "shells": [{"nucleus": "¹⁹⁹Hg", "count": 1, "role": "the defect's own", "place_Å": "0.00 0.00 0.00", "from_the_nearest_atom_with_the_most_spin_Å": 2.54, "neighbours": "4 P at 2.47 to 2.54 Å", "spin_on_each_atom": {"HSE06": 0.052, "DD-PBE0": 0.045, "r²SCAN": 0.044, "PBEsol": 0.037, "PBEsol on the mesh": 0.038}, "spin_in_its_sphere_in_HSE06": {"s": -0.005, "p": 0.023, "d": 0.024}, "isotropic_a_MHz": {"HSE06": -424, "DD-PBE0": -259, "r²SCAN": -255, "PBEsol": -106, "PBEsol on the mesh": -112}, "axial_b_MHz": {"HSE06": 65.8, "DD-PBE0": 51.9, "r²SCAN": 50.5, "PBEsol": 39.3, "PBEsol on the mesh": 25.3}, "principal_values_in_HSE06_MHz": [-496, -483, -292], "axis_of_b_in_HSE06": "0.73 0.48 -0.48"}, {"nucleus": "³¹P", "count": 1, "role": "the one with the most spin in HSE06", "place_Å": "-1.45 -1.47 1.48", "neighbours": "3 Ga at 2.33 to 2.34 Å and 1 Hg at 2.54 Å", "spin_on_each_atom": {"HSE06": 0.208, "DD-PBE0": 0.16, "r²SCAN": 0.159, "PBEsol": 0.115, "PBEsol on the mesh": 0.097}, "spin_in_its_sphere_in_HSE06": {"s": 0.005, "p": 0.122}, "isotropic_a_MHz": {"HSE06": 69.4, "DD-PBE0": 47.4, "r²SCAN": 79.1, "PBEsol": 40.0, "PBEsol on the mesh": 32.4}, "axial_b_MHz": {"HSE06": 79.9, "DD-PBE0": 61.4, "r²SCAN": 59.4, "PBEsol": 43.8}, "principal_values_in_HSE06_MHz": [229, -10.9, -10.1], "axis_of_b_in_HSE06": "0.67 0.52 -0.52"}, {"nucleus": "³¹P", "count": 2, "place_Å": "1.41 -1.49 -1.40", "from_the_nearest_atom_with_the_most_spin_Å": 4.05, "neighbours": "3 Ga at 2.32 to 2.35 Å and 1 Hg at 2.48 Å", "spin_on_each_atom": {"HSE06": 0.057, "DD-PBE0": 0.049, "r²SCAN": 0.048, "PBEsol": 0.04, "PBEsol on the mesh": 0.041}, "spin_in_its_sphere_in_HSE06": {"s": 0.001, "p": 0.035, "d": 0.001}, "isotropic_a_MHz": {"HSE06": 10.6, "DD-PBE0": 7.88, "r²SCAN": 19.7, "PBEsol": 9.7, "PBEsol on the mesh": 9.93}, "axial_b_MHz": {"HSE06": 23.5, "DD-PBE0": 20.2, "r²SCAN": 19.4, "PBEsol": 16.0, "PBEsol on the mesh": 10.5}, "principal_values_in_HSE06_MHz": [57.6, -13.5, -12.2], "axis_of_b_in_HSE06": "0.81 0.05 -0.59"}, {"nucleus": "³¹P", "count": 2, "place_Å": "-4.12 -1.39 4.13", "from_the_nearest_atom_with_the_most_spin_Å": 3.76, "neighbours": "4 Ga at 2.36 to 2.37 Å", "spin_on_each_atom": {"HSE06": 0.044, "DD-PBE0": 0.038, "r²SCAN": 0.038, "PBEsol": 0.032, "PBEsol on the mesh": 0.025}, "spin_in_its_sphere_in_HSE06": {"s": 0.001, "p": 0.029}, "isotropic_a_MHz": {"HSE06": 16.9, "DD-PBE0": 12.6, "r²SCAN": 23.7, "PBEsol": 12.8, "PBEsol on the mesh": 10.0}, "axial_b_MHz": {"HSE06": 18.7, "DD-PBE0": 16.3, "r²SCAN": 15.6, "PBEsol": 13.5, "PBEsol on the mesh": 9.43}, "principal_values_in_HSE06_MHz": [54.3, -2.04, -1.55], "axis_of_b_in_HSE06": "0.71 0.38 -0.59"}, {"nucleus": "⁶⁹Ga", "count": 2, "place_Å": "-2.75 -2.76 0.02", "from_the_nearest_atom_with_the_most_spin_Å": 2.34, "neighbours": "4 P at 2.34 to 2.37 Å", "spin_on_each_atom": {"HSE06": 0.004, "DD-PBE0": 0.004, "r²SCAN": 0.003, "PBEsol": 0.005, "PBEsol on the mesh": 0.005}, "spin_in_its_sphere_in_HSE06": {"s": -0.003, "d": 0.008}, "isotropic_a_MHz": {"HSE06": -40.6, "DD-PBE0": -28.8, "r²SCAN": -27.8, "PBEsol": -16.0, "PBEsol on the mesh": -13.4}, "axial_b_MHz": {"HSE06": 2.35, "DD-PBE0": 2.08, "r²SCAN": 1.88, "PBEsol": 1.81, "PBEsol on the mesh": 1.24}, "principal_values_in_HSE06_MHz": [-43.7, -42.1, -35.8], "axis_of_b_in_HSE06": "0.77 0.64 0.03"}, {"nucleus": "³¹P", "count": 1, "place_Å": "-1.38 -4.14 4.14", "from_the_nearest_atom_with_the_most_spin_Å": 3.76, "neighbours": "4 Ga at 2.35 to 2.37 Å", "spin_on_each_atom": {"HSE06": 0.03, "DD-PBE0": 0.027, "r²SCAN": 0.026, "PBEsol": 0.022, "PBEsol on the mesh": 0.022}, "spin_in_its_sphere_in_HSE06": {"s": 0.001, "p": 0.02}, "isotropic_a_MHz": {"HSE06": 12.0, "DD-PBE0": 8.55, "r²SCAN": 16.1, "PBEsol": 8.52, "PBEsol on the mesh": 7.98}, "axial_b_MHz": {"HSE06": 13.0, "DD-PBE0": 11.4, "r²SCAN": 10.9, "PBEsol": 9.4, "PBEsol on the mesh": 8.21}, "principal_values_in_HSE06_MHz": [38.1, -0.98, -0.97], "axis_of_b_in_HSE06": "0.58 0.58 -0.58"}, {"nucleus": "⁶⁹Ga", "count": 1, "place_Å": "-0.01 -2.77 2.78", "from_the_nearest_atom_with_the_most_spin_Å": 2.33, "neighbours": "4 P at 2.33 to 2.37 Å", "spin_on_each_atom": {"HSE06": 0.0, "DD-PBE0": 0.001, "r²SCAN": 0.0, "PBEsol": 0.002, "PBEsol on the mesh": 0.003}, "spin_in_its_sphere_in_HSE06": {"s": -0.002, "p": -0.003, "d": 0.006}, "isotropic_a_MHz": {"HSE06": -35.0, "DD-PBE0": -25.4, "r²SCAN": -25.1, "PBEsol": -15.5, "PBEsol on the mesh": -13.8}, "axial_b_MHz": {"HSE06": -1.06, "DD-PBE0": -0.92, "r²SCAN": -1.09, "PBEsol": -0.78, "PBEsol on the mesh": -0.47}, "principal_values_in_HSE06_MHz": [-37.1, -35.0, -32.9]}, {"nucleus": "³¹P", "count": 2, "place_Å": "4.08 -1.40 -4.07", "from_the_nearest_atom_with_the_most_spin_Å": 7.84, "neighbours": "4 Ga at 2.36 Å", "spin_on_each_atom": {"HSE06": 0.022, "DD-PBE0": 0.021, "r²SCAN": 0.021, "PBEsol": 0.019, "PBEsol on the mesh": 0.015}, "spin_in_its_sphere_in_HSE06": {"s": 0.001, "p": 0.014}, "isotropic_a_MHz": {"HSE06": 7.84, "DD-PBE0": 6.19, "r²SCAN": 12.9, "PBEsol": 7.28, "PBEsol on the mesh": 5.71}, "axial_b_MHz": {"HSE06": 9.53, "DD-PBE0": 8.92, "r²SCAN": 8.73, "PBEsol": 7.94, "PBEsol on the mesh": 5.35}, "principal_values_in_HSE06_MHz": [26.9, -1.93, -1.46], "axis_of_b_in_HSE06": "0.76 -0.09 -0.64"}], "agreement_between_methods": {"about": "Each is against HSE06. The overlap is 1 − Σ|s − s′|/Σ(|s| + |s′|) over all atoms, and is 1 where their spins are the same. The counts and the mean are over the shells above that have a principal value of 5 MHz or more in HSE06, and the mean is of the changes' sizes, in the principal value whose axis lies nearest to that of HSE06's largest.", "DD-PBE0": {"overlap_of_the_atoms'_spins": 0.91, "shells_with_the_same_sign_of_a": "8 of 8", "same_strongest_shell": true, "mean_change_in_the_largest_principal_value_percent": 22}, "r²SCAN": {"overlap_of_the_atoms'_spins": 0.9, "shells_with_the_same_sign_of_a": "8 of 8", "same_strongest_shell": true, "mean_change_in_the_largest_principal_value_percent": 16}, "PBEsol": {"overlap_of_the_atoms'_spins": 0.81, "shells_with_the_same_sign_of_a": "8 of 8", "same_strongest_shell": true, "mean_change_in_the_largest_principal_value_percent": 40}}, "host_crystal": {"space_group": "F-43m", "primitive_cell_Å": ["2.7260 -2.7260 0.0000", "-2.7260 0.0000 -2.7260", "2.7260 2.7260 0.0000"], "supercell_matrix": [[-3, -6, -3], [-3, 0, 3], [-3, 0, -3]], "nearest_image_Å": 16.4}, "run_times": ["a rough start in PBEsol or PBEsol+U, an HSE06 relaxation, and the couplings in HSE06 and then in the three other methods, and in PBEsol on a mesh, in VASP (216 atoms): 7,256 s on 32 vCPUs (AMD EPYC)."]}